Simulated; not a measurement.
{"formula": "Li8AmO6", "space_group": "R-3", "property": "magnetic ground state among collinear orders", "method": {"name": "r²SCAN", "program": "dft", "known_error": "On compounds of Ce, Yb and the actinides in our tests, it told rightly whether a magnet has a net moment or is an antiferromagnet in 29 of 41, and gave moments to 30 of 43 that have no magnetic order."}, "notes": ["The moments are spins alone, and a site's is that within a sphere whose radius is about 0.4 of its atom's shortest bond.", "The values with spin–orbit coupling rest on a further run, with no atom moved and the spins started along c. All the others leave it out.", "Nearly all the compounds of Am from which the hull is built are copies of like elements' compounds, so a missing competing phase is likelier than usual.", "A partly filled 5f shell has several states in r²SCAN, and a calculation can end in one that is up to 0.1 eV per atom above the lowest, with another gap and another ranking of the magnetic orders. In our tests against measurement, r²SCAN bound trivalent americium too weakly, by about 0.8 eV for each Am atom, and tetravalent by 0.4. So it can make americium divalent where it really isn't.", "The moments on americium are the spins alone, without the orbital moment, which opposes the spin and is usually as large or larger. The real moments on americium, and their order, may be quite different, or they may vanish.", "r²SCAN puts the filled 5f levels of americium too high and the empty ones too low, so the real gap may be much wider than r²SCAN's, as it was by 1.5 to 2 eV in our tests of three dioxides.", "With spin–orbit coupling a gap in r²SCAN is usually too narrow, so it needn't be nearer the real one than the gap without."], "caution": "Some of these results are doubtful; see the notes after them.", "structure": {"cell": {"a": 5.529, "c": 16.209}, "sites": [["Li", "6c", 0, 0, 0.3584], ["Li", "18f", 0.0195, 0.3097, 0.2095], ["Am", "3a", 0, 0, 0], ["O", "18f", 0.0096, 0.3611, 0.7531]], "relaxed_in": "r²SCAN", "starting_structure": "a guess, made by putting other elements into another crystal's structure, with its cell estimated from like compounds, by learned potentials and a fit to DFT's volumes"}, "values": {"magnetic_order": "ferromagnetic", "kind_of_order_is_decided_in_this_method": false, "net_moment_μB_per_formula_unit": 5.0, "magnetisation_T": 0.41, "site_moments_μB": {"Am": 4.62, "O": -0.03}, "with_spin_orbit": {"sizes_of_spin_moments_μB": {"Am": 4.45}, "net_spin_moment_μB_per_formula_unit": 4.86}, "without_it_on_the_same_k_points": {"sizes_of_spin_moments_μB": {"Am": 4.62}, "net_spin_moment_μB_per_formula_unit": 5.0}, "list_of_orders": [{"order": "parallel spins", "energy_meV_per_magnetic_atom": 0}, {"order": "spins opposed in 2/3 of the Am–Am pairs at 5.53 Å and 1/3 at 6.28 Å", "energy_meV_per_magnetic_atom": 0.9}, {"order": "spins opposed in 2/3 of the Am–Am pairs at 5.53 Å and 2/3 at 6.28 Å", "energy_meV_per_magnetic_atom": 1.1}, {"order": "spins opposed in none of the Am–Am pairs at 5.53 Å and all at 6.28 Å", "energy_meV_per_magnetic_atom": 1.3}]}, "ground_state": {"method": "r²SCAN", "program": "dft", "energy_above_hull_meV_per_atom": 10}, "notes_on_the_results": {"notes": ["By their coarse meshes of k-points, the list's energies can be several meV off.", "The magnetic order is undecided, since the lowest states are too close to rank with confidence. One of them has opposed spins and no net moment, and the values are for another.", "This is the lowest state found from four collinear starts. The list's distances and energies, per Am, are from rougher runs with fewer k-points, on the structure relaxed from parallel spins. With the full k-points, and relaxed only where that promised a gain, the best other state lies 0.9 meV per Am higher. The gap depends on the order: in r²SCAN and on the same k-points, another state, with opposed spins and no net moment, has a gap that is 0.07 eV wider. In the rougher runs, an opposed order at +1.3 meV per Am has a gap in r²SCAN that is 0.19 eV wider than parallel spins'."]}}